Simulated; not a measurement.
{"material": "amorphous Al₄₄Hf₂₅Y₁₇Ti₁₄ oxide", "family": "amorphous high-κ oxides", "design": {"base": "Al", "second": "Hf", "second_percent": 25, "third": "Ti", "third_percent": 14, "fourth": "Y", "fourth_percent": 17, "nitrogen": 0}, "nominal_atomic_percent": {"Al": 16.33, "Hf": 9.28, "O": 62.89, "Ti": 5.19, "Y": 6.31}, "method": "One cell of this glass, which learned potentials quenched from the melt and DFT then relaxed. One cell's values scatter about the glass's. Springs kept the hot anions from pairing. So fast a quench leaves more disorder than a real glass has, and the composition may really crystallise or unmix. VASP then calculated the cells in r²SCAN+rVV10 at one k-point, without spin. A cell counts as relaxed if no force is over 0.15 eV/Å. A learned potential proposes how the ions follow a strain or a field, and directions in which it slides are pinned. That can leave one cell's modulus a fifth too high. The moduli are Voigt's averages, an upper bound. Neighbours are counted within 1.32 times the cation's usual distance to its three nearest anions, and their means are over the cations. The mean bond length averages each kind of bond's median. The formation energy is from the elements' crystals and molecules, whose runs had their own cutoff and k-meshes, with no correction. The electrons' responses are plain r²SCAN's. The spectrum is of independent electrons on a finer mesh, with the empty bands raised by HSE06's shift. Tauc's line is fitted where α is 30,000 to 200,000 per cm, and no gap is given where it ends well below the cells' lowest transitions. The index is at 633 nm, from ε∞ in a finite field, with that spectrum's dispersion.", "check_against_measurements": {"summary": "Against measurements on dense films and bulk glasses of oxides and oxynitrides, this method's mean error, and its root-mean-square error in a change, were: density 1% low and 5% (45 cases); Young's modulus 18% low and 21% (29 cases); index 1% high and 3% (34 cases); dielectric constant κ 3% low and 37% (76 cases); Tauc gap 13% low and 23% (31 cases, and 1 with no value). Over amorphous materials of all sorts, they were 1% high and 2% for 50 bond lengths, and 1% high and 13% for 53 coordination numbers. No formation energy or thermal conductivity was compared.", "properties": {"density": {"bar": "met", "least_change_taken_as_resolved": "12%"}, "Young's modulus": {"bar": "missed, with an error in a change of 21% (23% among films), against a bar of 11% and 64% for predicting no change", "least_change_taken_as_resolved": "26%"}, "refractive index": {"bar": "missed, with an error in a change of 4.1% among films, against a bar of 3.5% and 19% for predicting no change", "least_change_taken_as_resolved": "7%"}, "dielectric constant κ": {"bar": "missed, with an error in a change of 37% (45% among films), against a bar of 15% and 90% for predicting no change", "least_change_taken_as_resolved": "57%"}, "Tauc gap": {"bar": "missed, with an error in a change of 23%, against a bar of 9% and 39% for predicting no change", "least_change_taken_as_resolved": "26%"}, "mean bond length": {"bar": "missed, with an error in a change of 2.7% among films, against a bar of 2% and 22% for predicting no change", "least_change_taken_as_resolved": "4%"}, "mean coordination number": {"bar": "missed, with an error in a change of 13% (15% among films), against a bar of 10% and 69% for predicting no change", "least_change_taken_as_resolved": "17%"}}}, "atoms_in_the_cell": {"Al": 16, "Hf": 9, "O": 61, "Ti": 5, "Y": 6}, "density_g_per_cm3": 5.4, "youngs_modulus_gpa": 142.544, "mean_coordination": 5.556, "mean_bond_length_angstrom": 2.015, "formation_energy_ev_per_atom": -3.479, "static_dielectric_constant": 13.19, "refractive_index": 1.927, "tauc_gap_ev": 4.712, "bulk_modulus_gpa": 124.137, "shear_modulus_gpa": 54.463, "electronic_dielectric_constant": 3.612, "hse06_gap_between_levels_at_gamma_ev": 4.625, "failures": [], "structure_from_the_learned_potential": {"cubic_cell_side_angstrom": 10.544, "positions_angstrom": {"Al": [[7.489, 0.986, 8.93], [9.375, 1.871, 0.838], [5.802, 7.881, 5.245], [6.664, 1.327, 1.52], [9.969, 9.657, 2.597], [1.65, 7.307, 0.3], [4.313, 3.425, 1.903], [8.504, 8.234, 4.329], [9.602, 6.476, 6.849], [4.489, 4.706, 6.537], [4.618, 9.804, 0.31], [6.181, 8.697, 2.184], [9.84, 3.264, 8.172], [7.987, 8.932, 7.382], [5.193, 10.542, 7.661], [10.166, 4.883, 0.031]], "Hf": [[6.322, 5.134, 4.161], [1.54, 3.828, 2.284], [2.223, 2.022, 7.956], [8.486, 6.318, 1.874], [2.852, 9.353, 6.009], [7.301, 0.293, 4.445], [6.928, 2.782, 6.494], [1.671, 6.02, 8.1], [3.137, 8.991, 2.825]], "O": [[9.734, 0.115, 1.188], [7.347, 9.043, 5.646], [8.681, 5.838, 10.5], [3.355, 10.488, 1.29], [8.273, 2.058, 2.308], [6.899, 10.022, 8.195], [9.647, 7.329, 5.287], [3.41, 10.352, 4.35], [0.931, 5.886, 10.028], [5.785, 4.627, 10.216], [2.177, 7.259, 1.961], [5.347, 3.622, 5.231], [6.039, 0.977, 6.016], [3.068, 4.419, 1.083], [5.664, 7.122, 9.194], [3.12, 7.066, 9.85], [8.01, 7.202, 7.463], [9.515, 10.081, 4.33], [8.515, 1.744, 5.157], [8.265, 2.251, 7.937], [0.035, 7.393, 8.076], [3.144, 3.344, 6.386], [10.347, 3.473, 3.831], [1.362, 0.559, 8.978], [7.788, 1.465, 0.01], [3.429, 2.813, 9.303], [5.301, 2.356, 0.86], [4.42, 9.616, 9.123], [5.845, 4.084, 7.688], [7.809, 4.121, 5.234], [2.345, 8.213, 7.686], [5.793, 1.573, 8.595], [6.772, 7.158, 1.465], [7.617, 9.369, 3.052], [7.906, 4.678, 2.803], [7.224, 6.957, 4.175], [3.176, 2.64, 2.96], [0.971, 9.986, 6.447], [9.135, 4.838, 7.625], [0.938, 8.791, 10.207], [9.588, 7.839, 2.729], [0.79, 5.837, 6.267], [1.185, 9.631, 2.62], [9.722, 3.269, 9.99], [4.833, 8.767, 6.661], [10.474, 5.168, 1.764], [5.272, 6.17, 5.602], [6.156, 10.2, 1.067], [3.62, 5.88, 7.583], [5.178, 4.808, 2.577], [9.433, 9.762, 7.963], [3.555, 0.662, 7.004], [1.91, 4.925, 3.915], [0.556, 2.32, 1.336], [6.038, 1.301, 3.299], [1.313, 1.541, 4.806], [0.149, 2.11, 6.983], [1.15, 3.951, 8.131], [5.166, 8.541, 3.711], [4.546, 8.324, 1.309], [2.523, 7.978, 4.62]], "Ti": [[8.669, 3.191, 3.749], [4.199, 7.73, 8.446], [0.008, 0.754, 5.575], [0.579, 9.165, 8.359], [5.153, 3.051, 9.579]], "Y": [[0.895, 6.811, 3.944], [4.658, 6.188, 0.769], [1.364, 0.322, 0.656], [1.128, 3.811, 5.623], [7.25, 5.642, 8.801], [4.015, 1.798, 4.783]]}}, "structure_relaxed_by_dft": {"cubic_cell_side_angstrom": 10.521, "positions_angstrom": {"Al": [[7.472, 0.976, 8.904], [9.348, 1.86, 0.832], [5.796, 7.863, 5.233], [6.644, 1.325, 1.511], [9.938, 9.636, 2.583], [1.649, 7.286, 0.31], [4.301, 3.408, 1.882], [8.485, 8.217, 4.314], [9.581, 6.461, 6.83], [4.478, 4.696, 6.528], [4.609, 9.792, 0.301], [6.174, 8.679, 2.167], [9.813, 3.254, 8.16], [7.972, 8.914, 7.367], [5.181, 0.0, 7.626], [10.148, 4.866, 0.044]], "Hf": [[6.308, 5.12, 4.153], [1.544, 3.812, 2.283], [2.219, 2.02, 7.943], [8.473, 6.307, 1.865], [2.844, 9.329, 5.993], [7.275, 0.286, 4.428], [6.909, 2.763, 6.468], [1.664, 6.012, 8.094], [3.137, 8.978, 2.818]], "O": [[9.708, 0.106, 1.165], [7.336, 9.02, 5.632], [8.665, 5.819, 10.473], [3.353, 10.478, 1.288], [8.254, 2.037, 2.312], [6.875, 9.989, 8.179], [9.627, 7.308, 5.267], [3.395, 10.33, 4.337], [0.923, 5.875, 10.012], [5.781, 4.619, 10.198], [2.183, 7.235, 1.966], [5.338, 3.609, 5.226], [6.012, 0.952, 6.004], [3.059, 4.413, 1.069], [5.652, 7.106, 9.173], [3.113, 7.055, 9.83], [7.99, 7.186, 7.44], [9.489, 10.069, 4.317], [8.473, 1.748, 5.156], [8.24, 2.253, 7.925], [0.029, 7.383, 8.062], [3.139, 3.337, 6.386], [10.331, 3.456, 3.831], [1.351, 0.552, 8.954], [7.759, 1.473, 0.005], [3.421, 2.789, 9.297], [5.294, 2.352, 0.845], [4.407, 9.602, 9.093], [5.826, 4.073, 7.678], [7.79, 4.12, 5.225], [2.335, 8.209, 7.681], [5.779, 1.569, 8.558], [6.754, 7.137, 1.456], [7.614, 9.349, 3.032], [7.893, 4.666, 2.799], [7.205, 6.944, 4.159], [3.161, 2.62, 2.932], [0.962, 9.96, 6.432], [9.125, 4.828, 7.601], [0.941, 8.768, 10.188], [9.572, 7.821, 2.719], [0.801, 5.837, 6.256], [1.178, 9.612, 2.614], [9.697, 3.256, 9.978], [4.823, 8.751, 6.64], [10.455, 5.167, 1.777], [5.26, 6.157, 5.595], [6.15, 10.175, 1.058], [3.611, 5.874, 7.566], [5.173, 4.778, 2.567], [9.406, 9.768, 7.937], [3.538, 0.658, 6.988], [1.922, 4.898, 3.921], [0.547, 2.312, 1.339], [6.017, 1.306, 3.285], [1.332, 1.536, 4.814], [0.141, 2.102, 6.971], [1.144, 3.938, 8.125], [5.175, 8.554, 3.703], [4.536, 8.314, 1.303], [2.53, 7.951, 4.611]], "Ti": [[8.646, 3.182, 3.742], [4.19, 7.716, 8.426], [0.007, 0.751, 5.569], [0.581, 9.151, 8.345], [5.15, 3.05, 9.541]], "Y": [[0.904, 6.785, 3.929], [4.649, 6.173, 0.773], [1.362, 0.318, 0.654], [1.116, 3.804, 5.627], [7.24, 5.624, 8.782], [3.983, 1.795, 4.769]]}}, "run_times": ["melt and quench on the learned potential PET-MAD-S 1.6 (with VASP's single points, to correct its pressure), 6 runs (97 atoms): 4,482 to 5,100 s each on 4 vCPUs (Intel Xeon).", "r²SCAN+rVV10 relaxation in VASP, 6 runs (97 atoms): 305 to 588 s each on 16 vCPUs (AMD EPYC, Intel Xeon).", "r²SCAN response to a field in VASP, 4 runs (97 atoms): 930 to 1,749 s each on 16 vCPUs (AMD EPYC, Intel Xeon).", "r²SCAN+rVV10 force constants in VASP, 4 runs (97 atoms): 442 to 838 s each on 16 vCPUs (AMD EPYC, Intel Xeon).", "r²SCAN+rVV10 elastic constants in VASP, 6 runs (97 atoms): 875 to 2,171 s each on 16 vCPUs (AMD EPYC, Intel Xeon).", "HSE06 levels in VASP, 4 runs (97 atoms): 175 to 341 s each on 16 vCPUs (AMD EPYC, Intel Xeon).", "r²SCAN optical spectrum in VASP, 4 runs (97 atoms): 626 to 1,189 s each on 16 vCPUs (AMD EPYC)."]}